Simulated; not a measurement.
{"formula": "Ca2Mg5Ag3", "space_group": "Cmc2_1", "property": "plasma frequency and Fermi velocity", "method": {"name": "r²SCAN", "program": "The DFT code and BoltzTraP2 26.3.1", "known_error": "In our tests on 28 metals, its plasma frequencies missed the measured ones by 13% in the median and were mostly too high, most of all in the magnets Fe and FeSn, at 1.7 and 2.6 times the measured."}, "notes": ["BoltzTraP2 interpolated the bands from 1480 irreducible k-points. The sums over the Fermi surface are at 300 K, without spin–orbit coupling. The plasma frequency is Drude's, unscreened. All electrons are taken to have one mean free path λ, which isn't calculated. Correlations that make electrons heavier are left out."], "values": {"plasma_frequency_eV": 4.27, "rms_fermi_velocity_1e5_m_per_s": 5.86, "resistivity_times_mean_free_path_1e-16_ohm_m2": 17.0, "lowest_plasma_frequency_eV": 3.41, "highest_plasma_frequency_eV": 5.24, "resistivity_times_mean_free_path_along_best_axis_1e-16_ohm_m2": 12.3, "resistivity_times_mean_free_path_along_worst_axis_1e-16_ohm_m2": 24.5}, "structure": {"cell": {"a": 4.549, "b": 27.484, "c": 7.497}, "sites": [["Ca", "4a", 0, 0.0241, 0], ["Ca", "4a", 0, 0.3239, 0.0721], ["Mg", "4a", 0, 0.0975, 0.3771], ["Mg", "4a", 0, 0.2086, 0.27], ["Mg", "4a", 0, 0.2086, 0.8787], ["Mg", "4a", 0, 0.3697, 0.5461], ["Mg", "4a", 0, 0.4436, 0.1733], ["Ag", "4a", 0, 0.1133, 0.7573], ["Ag", "4a", 0, 0.2655, 0.5749], ["Ag", "4a", 0, 0.4564, 0.7911]], "relaxed_in": "r²SCAN", "starting_structure": "a calculated one from the Alexandria database"}, "ground_state": {"method": "r²SCAN", "program": "dft", "energy_above_hull_meV_per_atom": 34, "magnetic_order": "none"}, "notes_on_the_results": {"notes": ["The plasma frequency is 5.24 eV along a, 3.94 along c and 3.41 along b, with a root mean square of 4.27. On their own k-mesh, these sums have 0.48 states per eV and atom at the Fermi level.", "The resistivity times λ is 12.3 × 10⁻¹⁶ Ω m² along a, 18.2 along c and 24.5 along b, with a harmonic mean of 17.0."]}, "run_times": {"this_property": ["r²SCAN single point with band energies, 10 runs (20 atoms, 120 k-points): from 20 s (bands at 43 k-points) to 3.9 min (bands at 320 k-points) on 16 vCPUs, summing to 21 min.", "BoltzTraP2, band interpolation and Boltzmann transport, 5 runs (20 atoms, 14 bands): from 4 s (43 irreducible k-points) to 19 s (1,480 irreducible k-points) on 4 vCPUs (AMD EPYC), summing to 44 s.", "Together these used 5.7 vCPU-hours."]}}